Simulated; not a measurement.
{"formula": "GdPt2", "space_group": "Fd-3m", "property": "electric field gradients and quadrupole couplings", "method": {"name": "r²SCAN", "program": "dft", "known_error": "These runs use the DFT code's usual PAW data, as the ground state did."}, "notes": ["The gradients are for atoms at rest. Vzz is the tensor's principal value of largest size.", "Spin–orbit coupling is left out, which can move the gradients at and beside Gd and Pt. In our tests it moved some heavy elements' by next to nothing, and Bi's in Bi₂Se₃ by over half.", "We haven't compared a gradient at Pt with measurement, so the known error doesn't cover it.", "The gradients are those of the magnetic state, whose order, uneven filling of the orbitals or slight distortion can give a site a gradient or an asymmetry that the structure's symmetry forbids. Where it makes a site's atoms differ, the largest is given.", "The remaining notes are on the crystal's structure and ground state.", "A real form can lie above another if it is made at high pressure or temperature. DFT can also misrank two forms, as r²SCAN puts rutile above anatase, and hcp Co above bcc.", "r²SCAN can choose the wrong magnetic order in a metal."], "caution": "The crystal's structure or ground state is in some doubt; see the notes after the results.", "values": {"sites": {"Gd": {"Vzz_1e21_V_per_m2": 0.0}, "Pt": {"Vzz_1e21_V_per_m2": -23.5, "asymmetry": 0.0, "Vzz_axis": "along ⟨111⟩"}}}, "structure": {"origin_choice": 2, "cell": {"a": 7.676}, "sites": [["Gd", "8a", 0.125, 0.125, 0.125], ["Pt", "16d", 0.5, 0.5, 0.5]], "relaxed_in": "r²SCAN", "starting_structure": "a measured one from the Crystallography Open Database"}, "ground_state": {"method": "r²SCAN", "program": "dft", "energy_above_hull_meV_per_atom": 17, "magnetic_order": "ferromagnetic", "kind_of_order_is_decided_in_this_method": false}, "notes_on_the_results": {"notes": ["Among the atoms of Pt, Vzz lies along 4 different directions.", "By Löwdin's projections in the DFT code, Pt's d orbitals hold 8.94 electrons, and dxy + dx²−y² − (dxz + dyz)/2 − dz² is +0.09, with z along the axis of Vzz. These counts move charge from anions to cations, so they compare only between sites with like neighbours, and to about 0.03 electron. A positive imbalance makes Vzz more positive, but uneven p orbitals, which aren't counted, often outweigh it.", "The gradient at Pt is what is left of large parts that cancel.", "The remaining notes are on the crystal's structure and ground state.", "The crystal lies 17 meV per atom above another structure of this formula, one from our own calculations in space group Cmcm.", "The magnetic order is undecided, since the lowest states are too close to rank with confidence."]}, "run_times": {"this_property": ["r²SCAN single point with electric field gradients (6 atoms, 15×15×15 k-mesh, spin-polarised): 2.5 min on 4 vCPUs (Intel Xeon).", "r²SCAN single point with electric field gradients on a coarser k-mesh as a check (6 atoms, 12×12×12 k-mesh, spin-polarised): 1.9 min on 4 vCPUs (Intel Xeon).", "r²SCAN single point (6 atoms, 1,024 k-points, spin-polarised): 67 s on 4 vCPUs (AMD EPYC).", "Together these used 22 vCPU-minutes."]}}